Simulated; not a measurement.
{"formula": "Li3PmY2S6", "space_group": "C2/m", "property": "Bader charges", "method": {"name": "r²SCAN, with Bader's analysis of the density", "program": "our DFT code", "known_error": "In our tests on ten compounds of lanthanides with 4f in the core, our DFT code's charge on the lanthanide was 0.03 to 0.08 e higher than VASP's, and no other element's differed by more."}, "notes": ["A Bader charge is not an oxidation state: in a salt it's usually smaller, and in an alloy it also counts how the atoms share the space.", "Our own script averages the atoms' charges, and gives any maximum of the density on a bond between two like atoms of a non-metal or metalloid to those atoms.", "The remaining notes are on the crystal's structure and ground state.", "Pm is calculated as trivalent, with its 4f electrons held in the core, so their moment and levels are left out. Its PAW file is pslibrary's, regenerated with an added f projector that was set by agreement with VASP.", "The gap in r²SCAN is usually too narrow, but the 4f levels that are left out, above all Pr's and Tb's, can really lie inside a wide gap, and make the real one narrower still."], "structure": {"cell": {"a": 6.84, "b": 11.852, "c": 6.593, "beta": 110.16}, "sites": [["Li", "2a", 0, 0, 0], ["Li", "4g", 0, 0.3293, 0], ["Pm", "2d", 0, 0.5, 0.5], ["Y", "4h", 0, 0.1664, 0.5], ["S", "4i", 0.2431, 0, 0.752], ["S", "8j", 0.2464, 0.1703, 0.2492]], "relaxed_in": "r²SCAN", "starting_structure": "a calculated one from the Alexandria database"}, "values": {"mean_charges_e": {"Li": 0.91, "Pm": 1.94, "Y": 2.02, "S": -1.45}, "mean_basin_volumes_Å3": {"Li": 4.0, "Pm": 17.8, "Y": 14.2, "S": 32.1}}, "ground_state": {"method": "r²SCAN", "program": "our DFT code", "energy_above_hull_meV_per_atom": 3, "magnetic_order_without_4f_moments": "none"}, "run_times": {"this_property": ["Our DFT code, r²SCAN single point with Bader charges (12 atoms, 180 k-points): 30 s on 4 vCPUs (Intel Xeon)."]}}